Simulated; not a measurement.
{"formula": "Zn3Cr4PaO12", "space_group": "Im-3", "property": "band gap", "method": {"name": "HSE06, without phonons or spin–orbit coupling", "program": "dft", "known_error": "In our tests HSE06 left no gap in two magnets that are measured to have one of about 1 eV or more."}, "notes": ["The calculation keeps the crystal's symmetry, so it could miss a gap that needs orbitals or charges to order, or atoms to pair.", "The remaining notes are on the crystal's structure and ground state.", "Few compounds of Pa have been made, so a missing competing phase is likelier than usual.", "r²SCAN+U can choose the wrong magnetic order, or give one to a crystal that really has none."], "caution": "The crystal's structure or ground state is in some doubt; see the notes after the results.", "values": {"band_gap_eV": 0.0, "sizes_of_the_largest_moments_within_atomic_spheres_μB": {"Cr": 2.24}}, "structure": {"cell": {"a": 7.372}, "sites": [["Zn", "6b", 0, 0.5, 0.5], ["Cr", "8c", 0.25, 0.25, 0.25], ["Pa", "2a", 0, 0, 0], ["O", "24g", 0, 0.1764, 0.2909]], "relaxed_in": "r²SCAN+U (U = 1 eV on Cr)", "starting_structure": "a calculated one from the Alexandria database"}, "ground_state": {"method": "r²SCAN+U", "program": "dft", "energy_above_hull_meV_per_atom": 142, "band_gap_eV": 0.0, "band_gap_with_spin_orbit_eV": 0.0, "magnetic_order": "antiferromagnetic", "kind_of_order_is_decided_in_this_method": false}, "notes_on_the_results": {"notes": ["The remaining notes are on the crystal's structure and ground state.", "The magnetic order is undecided, since the lowest states are too close to rank with confidence.", "In its magnetic order, a distortion strains the crystal by up to 0.5%, which is averaged out in the structure that is given.", "The ground state's Fermi level lies about 0.3 eV below a gap of about 1.2 eV, with 1 hole between them for every 20 atoms.", "The crystal comes out as a metal with its U, which suits insulators: a U favours moments, and an order of charges or orbitals that would open a gap can be missed."]}, "run_times": {"this_property": ["HSE06 single point with band energies, 4 runs (20 atoms, 96 k-points, spin-polarised): from 15 min to 20 min (both of those: bands at 9 k-points) on 16 vCPUs (Intel Xeon), summing to 72 min.", "PBEsol+U single point, 7 runs (20 atoms, 16 k-points, spin-polarised): 9 to 24 s each on 4 vCPUs, summing to 2.3 min.", "PBEsol+U search for the lowest filling of the orbitals (20 atoms, 16 k-points, spin-polarised, light settings): 2.8 min on 4 vCPUs (Intel Xeon).", "Together these used 20 vCPU-hours."]}}